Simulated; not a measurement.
{"formula": "MgZn2Ga2", "space_group": "I4/mmm", "property": "optical response and colour of a metal", "method": {"name": "r²SCAN", "program": "dft", "known_error": "In our tests on 21 metals, its reflectance near 633 nm missed the measured one by 4 percentage points in the median, but by 19 to 28 in copper, TiN and AuAl₂, and in an earlier test by 38 in VN."}, "notes": ["The spectrum is that of independent particles, without local fields or spin–orbit coupling. The free electrons' damping isn't calculated, but taken as 0.1 eV. The transitions between bands are smeared by 0.1 eV, and their lifetimes, which would smooth peaks and dips, are left out.", "A reflectance is a flat surface's at normal incidence, and the colour is that of its mirror reflection in daylight. They and ε are means over polarisations. The film is free-standing and has that mean ε, and the sunlight is AM1.5G. The sphere is far smaller than the wavelength, and a value for a range is a mean over photon energy. The dip is the lowest clear local minimum from 390 to 750 nm, and its place is only rough.", "The lowest plasmon is taken as the first energy at which ε₁ rises through zero with an ε₂ under 2, or under 5 if that zero is sharp. The strongest peak of energy loss can lie far higher. Over 8 eV ε₁ often grazes zero, so the plasmon can be many eV wide, and another zero could have counted. Its energy hasn't been tested against measurement."], "values": {"unscreened_plasma_energy_of_free_electrons_eV": 7.45, "least_unscreened_plasma_energy_over_polarisations_eV": 5.6, "polarisation_of_plasmon_and_onset": "across c", "lowest_plasmon_eV": 13.21, "interband_onset_eV": null, "reflectance_percent": {"450 nm": 65, "550 nm": 63, "633 nm": 65, "650 nm": 64}, "permittivity_at_633_nm": {"ε1": -5.1, "ε2": 39}, "dip_in_reflectance": {"wavelength_nm": 490, "reflectance_percent": 55}, "interband_ε2": {"0.5 eV": 13, "0.75 eV": 14, "1 eV": 18, "1.25 eV": 13, "1.5 eV": 16, "2 eV": 37, "3 eV": 25, "5 eV": 3.4}, "plasmonic_quality_−ε1/ε2_at_633_nm": 0.13, "colour_CIELAB": {"L*": 83, "a*": 5, "b*": -1, "C*": 5}, "sunlight_absorbed_by_an_opaque_piece_percent": 31, "daylight_through_a_10_nm_film_percent": 13, "width_of_hyperbolic_range_eV": 0.16, "absorption_of_a_small_sphere_in_water_um2_per_um3": {"400 to 700 nm": 9.4, "700 to 1350 nm": 4.4}, "mean_interband_ε2_from_800_to_2500_nm": 15}, "structure": {"cell": {"a": 3.93, "c": 11.299}, "sites": [["Mg", "2a", 0, 0, 0], ["Zn", "4d", 0, 0.5, 0.25], ["Ga", "4e", 0, 0, 0.3927]], "relaxed_in": "r²SCAN", "starting_structure": "a calculated one from the Alexandria database"}, "ground_state": {"method": "r²SCAN", "program": "dft", "energy_above_hull_meV_per_atom": 46, "magnetic_order": "none"}, "notes_on_the_results": {"notes": ["The free electrons' plasma energy is 7.45 eV (8.2 across c and 5.6 along c). The plasmon is given for light polarised across c, where the crystal conducts best. That polarisation's ε₁ first rises through zero at 2.42 eV, but with an ε₂ of 13 that is too damped to count as a plasmon. The lowest zero that is sharp, or has little loss, is the plasmon at 13.21 eV.", "Up to 8 eV, the mean ε₂ of the transitions between bands has local peaks of 18 at 1.0 eV, 38 at 1.8 eV and 34 at 2.8 eV. For light polarised across c, the ε₂ of the transitions between bands is already over 1 at 0.3 eV, the lowest energy that is looked at, so no onset is given. A clear window, in which it stays under 1 just above the plasmon, is looked for only where the plasmon lies under 5 eV.", "At 633 nm, by axis, ε is −6.6 + 22i across c and −2.0 + 71i along c. Depending on the polarisation, it reflects 62% across c and 72% along c, a contrast of 10 points.", "Between 0.5 and 5 eV, a small sphere of it in water absorbs with its most prominent peak at 2.40 eV, where its cross-section for each volume is 14 μm² per μm³ and ε is −0.91 + 13i for the polarisation that absorbs most. By 5 eV that cross-section has risen further, to 59. The sphere's plasmon needs ε₁ near −3.5 and a small ε₂.", "From 1.31 eV to 1.47 eV the crystal is hyperbolic: ε₁ is negative for one polarisation and positive for another, and in both larger in size than ε₂. The loss matters least at 1.39 eV, where ε is −17 + 12i across c and 32 + 22i along c. Its lower end is set by the positive ε₁, and just beyond it ε is 22 + 22i along c. Its upper end is set by the negative ε₁, and just beyond it ε is −11 + 11i across c."]}, "run_times": {"this_property": ["r²SCAN single point with independent-particle optics (5 atoms, 800 k-points, 400-point k-mesh for the optics, 59 bands, k·p interpolation between the k-points): 58 s on 4 vCPUs (Intel Xeon)."]}}